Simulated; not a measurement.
{"formula": "Fe3Al4", "space_group": "I4/mmm", "property": "magnetic moments under pressure", "method": {"name": "r²SCAN, from cells of slightly less and more volume with the shape and atoms relaxed, at 0 K", "program": "dft", "known_error": "In our tests of r²SCAN on three strongly magnetic metals, the net moment's fall with pressure was within 12% of the measured one in two of them, but three times too small in YFe₂, and in 29 crystals whose d ln m/d ln V was 1 or more, another meta-GGA found no magnetic order in half, and typically differed by a factor of two in the rest."}, "notes": ["The remaining notes are on the crystal's structure and ground state.", "r²SCAN puts the magnetic metals Cr, Fe and Co too low in energy beside many of their compounds, so one that has been made can seem unstable, most of all where that element is among its competing phases.", "r²SCAN can give a metal moments that are too large, or that the real one lacks, and can choose the wrong order."], "caution": "The crystal's structure or ground state is in some doubt; see the notes after the results.", "values": {"log_moment_slope_with_log_volume": 0.74, "hydrostatic_bulk_modulus_GPa": 141}, "structure": {"cell": {"a": 3.006, "c": 19.705}, "sites": [["Fe", "2a", 0, 0, 0], ["Fe", "4e", 0, 0, 0.2826], ["Al", "4e", 0, 0, 0.1501], ["Al", "4e", 0, 0, 0.4345]], "relaxed_in": "r²SCAN", "starting_structure": "a calculated one from the Alexandria database"}, "ground_state": {"method": "r²SCAN", "program": "dft", "energy_above_hull_meV_per_atom": 55, "magnetic_order": "ferromagnetic", "kind_of_order_is_decided_in_this_method": false}, "notes_on_the_results": {"notes": ["With 2% less and more volume (steps of 0.02 in ln V), and the shape and atoms relaxed, in the same magnetic order, the pressure changes by +2.94 and −2.70 GPa, which is a bulk modulus of 141 GPa. Each 1% of volume changes a by 0.31% and c by 0.38%.", "The integral of the spin density's size, which is 0.80 μB per atom, changes by −1.49% when squeezed and by +1.49% when stretched, so d ln m/d ln V is 0.74. The net moment changes by −0.101 and +0.103 μB per formula unit.", "The remaining notes are on the crystal's structure and ground state.", "The crystal lies 55 meV per atom above another structure of this formula, one built by analogy with a form of Fe₃Ga₄, in space group C2/m.", "The magnetic order is undecided, since the lowest states are too close to rank with confidence."]}, "run_times": {"this_property": ["r²SCAN relaxation in a fixed cell, 5 runs (7 atoms, 1,024 k-points, spin-polarised): from 7 s (1 step) to 22 s (4 steps) on 16 vCPUs (AMD EPYC), summing to 67 s."]}}